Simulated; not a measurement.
{"formula": "K5Np3O12", "space_group": "P-62m", "property": "relaxed structure and formation energy", "method": {"name": "r²SCAN", "program": "dft", "known_error": "On compounds of Pa to Cm in our tests, with or without rVV10, it missed over 50 measured formation enthalpies by 0.07 to 0.08 eV per atom and 147 volumes by 2.2% on average."}, "notes": ["A learned potential took the relaxation's first steps, and DFT finished it. No distortion of lower symmetry was looked for, except any that an order of spins or orbitals brings, so the crystal may be unstable against one.", "The values with spin–orbit coupling rest on a further run, with no atom moved and the spins started along c. All the others leave it out. With Pa to Cm we haven't tested the coupling's effect on the formation energy against measurement, and it can differ much between functionals and between programs.", "The hull is built from a list of measured and predicted phases of these elements, in the same method. Most of those were relaxed by a learned potential and then loosely by DFT, which in a few left the potential's cell as it was.", "In our tests the cohesive energies of Th to Cm missed by up to 1 eV per atom.", "The states at the Fermi level are averaged over about 0.1 eV.", "A label such as K1 counts that element's sites, in the structure's order.", "The formation energy is relative to bcc K, α-Np and O₂ molecules.", "Our list of phases has no other structure of this formula, so none was compared.", "A partly filled 5f shell has several states in r²SCAN, and a calculation can end in one that is up to 0.1 eV per atom above the lowest, with another gap and another ranking of the magnetic orders.", "The moments on neptunium are the spins alone, without the orbital moment, which opposes the spin and is usually as large or larger. The real moments on neptunium, and their order, may be quite different, or they may vanish.", "Neptunium has no stable isotope, so this crystal is radioactive.", "r²SCAN can give a metal moments that are too large, or that the real one lacks, and can choose the wrong order."], "caution": "Some of these results are doubtful; see the notes after them.", "structure": {"cell": {"a": 10.669, "c": 3.481}, "sites": [["K", "2c", "1/3", "2/3", 0], ["K", "3f", 0.2861, 0, 0], ["Np", "3g", 0.6609, 0, 0.5], ["O", "3f", 0.5397, 0, 0], ["O", "3f", 0.7812, 0, 0], ["O", "6k", 0.2019, 0.7664, 0.5]], "relaxed_in": "r²SCAN", "before_relaxation": {"source": "a calculated one from the Alexandria database", "space_group": "P-62m", "cell": {"a": 10.856, "c": 3.503}, "sites": [["K", "2c", "1/3", "2/3", 0], ["K", "3f", 0.2877, 0, 0], ["Np", "3g", 0.6624, 0, 0.5], ["O", "3f", 0.5431, 0, 0], ["O", "3f", 0.7808, 0, 0], ["O", "6k", 0.2017, 0.7676, 0.5]]}}, "values": {"formation_energy_eV_per_atom": -2.67, "energy_above_hull_meV_per_atom": 32, "cohesive_energy_eV_per_atom": 5.24, "band_gap_eV": 0.0, "states_at_fermi_level_per_eV_per_atom": 0.71, "unenhanced_sommerfeld_coefficient_mJ_per_K2_per_mol_of_atoms": 1.68, "density_g_per_cm3": 5.32, "volume_Å3_per_atom": 17.16, "magnetic_order": "ferromagnetic", "kind_of_order_is_decided_in_this_method": false, "net_moment_μB_per_formula_unit": 2.0, "formation_energy_with_spin_orbit_eV_per_atom": -2.711, "band_gap_with_spin_orbit_eV": 0.0, "states_at_fermi_level_with_spin_orbit_per_eV_per_atom": 0.69, "dimensions_of_bonding": 3, "is_polar": false, "nearest_neighbours_Å": {"Np–O": 1.87, "K–O": 2.71}, "neighbours": {"K1": "9 O (6 at 2.76 and 3 at 3.11 Å)", "K2": "7 O (1 at 2.71, 2 at 2.76 and 4 at 2.79 Å)", "Np": "6 O (2 at 1.87, 2 at 2.16 and 2 at 2.17 Å, the nearest two 177° apart) [NpO₆ octahedron, uneven bonds, angles 73 to 107°]", "O1": "2 Np at 2.17 Å (107° apart) and 3 K (1 at 2.71 and 2 at 3.11 Å)", "O2": "2 Np at 2.16 Å (107° apart) and 2 K at 2.76 Å", "O3": "1 Np at 1.87 Å and 4 K (2 at 2.76 and 2 at 2.79 Å)"}, "shortest_distances_of_other_pairs_Å": {"K–K": 3.48, "Np–Np": 3.48, "K–Np": 3.79}, "lowest_mixture_of_other_formulas": [{"formula": "K2NpO4", "space_group": "I4/mmm", "share_of_atoms": 0.7, "formation_energy_eV_per_atom": -2.722, "structure_is_from": "the Materials Project"}, {"formula": "K2Np2O7", "space_group": "Imma", "share_of_atoms": 0.275, "formation_energy_eV_per_atom": -2.895, "structure_is_from": "Alexandria"}, {"formula": "O2", "space_group": "C2/m", "share_of_atoms": 0.025, "formation_energy_eV_per_atom": -0.028, "structure_is_from": "the Materials Project"}], "energy_above_that_mixture_meV_per_atom": 32}, "notes_on_the_results": {"notes": ["Through its 6 O, Np shares edges with 2 Np. That count leaves out K.", "The relaxed crystal is itself among the listed phases, one from Alexandria.", "The magnetic order is undecided, since the lowest states are too close to rank with confidence.", "r²SCAN puts the filled 5f levels of neptunium too high and the empty ones too low, which can close a gap, and then makes its magnetic order unreliable. Such salts are usually insulators, so the real crystal may well have a gap."]}, "run_times": {"relaxation_and_ground_state": ["The learned potential PET-OMat, first guess at the structure, which DFT may not use (20 atoms): 8 s on 4 vCPUs (AMD EPYC).", "r²SCAN single point, 3 runs (20 atoms): from 47 s (63 k-points, spin-polarised) to 2.3 min (90 k-points, spin-polarised, light settings) on 4 vCPUs, summing to 4.0 min.", "r²SCAN single point, 17 runs (spin-polarised): from 20 s (40 atoms, 45 k-points, light settings) to 30 min (40 atoms, 80 k-points, light settings) on 16 vCPUs, summing to 66 min.", "r²SCAN single point, 2 runs (40 atoms, spin-polarised): 15 min (80 k-points, light settings) and 74 min (252 k-points) on 32 vCPUs (Intel Xeon).", "r²SCAN relaxation, 2 runs (spin-polarised): 2.3 min (20 atoms, 176 k-points, 6 steps) and 5.2 min (40 atoms, 252 k-points, 4 steps) on 16 vCPUs (AMD EPYC).", "r²SCAN single point, with its SCF unconverged (40 atoms, 252 k-points, spin-polarised): 60 min on 16 vCPUs (Intel Xeon).", "r²SCAN single point with band energies, 2 runs (20 atoms, 504 k-points, spin-polarised): 2.0 min (bands at 82 k-points) and 2.9 min (bands at 6 k-points) on 16 vCPUs.", "r²SCAN single point with density of states (20 atoms, 81 k-points, 648-point k-mesh for the density of states, spin-polarised): 47 s on 16 vCPUs (AMD EPYC).", "r²SCAN+SOC single point with density of states (20 atoms, 81 k-points, 648-point k-mesh for the density of states): 5.7 min on 16 vCPUs (AMD EPYC).", "Together these used 86 vCPU-hours."]}}